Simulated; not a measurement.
{"formula": "PtIr5S8", "space_group": "F-43m", "property": "optical response and colour of a metal", "method": {"name": "r²SCAN", "program": "dft", "known_error": "In our tests on 21 metals, its reflectance near 633 nm missed the measured one by 4 percentage points in the median, but by 19 to 28 in copper, TiN and AuAl₂, and in an earlier test by 38 in VN."}, "notes": ["The spectrum is that of independent particles, without local fields or spin–orbit coupling. The free electrons' damping isn't calculated, but taken as 0.1 eV. The transitions between bands are smeared by 0.1 eV, and their lifetimes, which would smooth peaks and dips, are left out.", "A reflectance is a flat surface's at normal incidence, and the colour is that of its mirror reflection in daylight. They and ε are means over polarisations. The film is free-standing and has that mean ε, and the sunlight is AM1.5G. The sphere is far smaller than the wavelength, and a value for a range is a mean over photon energy.", "The lowest plasmon is taken as the first energy at which ε₁ rises through zero with an ε₂ under 2, or under 5 if that zero is sharp. The strongest peak of energy loss can lie far higher."], "values": {"unscreened_plasma_energy_of_free_electrons_eV": 2.94, "least_unscreened_plasma_energy_over_polarisations_eV": 2.87, "lowest_plasmon_eV": 1.4, "interband_onset_eV": null, "width_of_clear_window_above_plasmon_eV": 0.0, "reflectance_percent": {"450 nm": 40, "550 nm": 40, "633 nm": 35, "650 nm": 34}, "permittivity_at_633_nm": {"ε1": 10, "ε2": 8.6}, "interband_ε2": {"0.5 eV": 63, "0.75 eV": 30, "1 eV": 11, "1.25 eV": 4.6, "1.5 eV": 3.7, "2 eV": 9.0, "3 eV": 15, "5 eV": 8.1}, "colour_CIELAB": {"L*": 69, "a*": -2, "b*": -2, "C*": 3}, "sunlight_absorbed_by_an_opaque_piece_percent": 54, "daylight_through_a_10_nm_film_percent": 35, "absorption_of_a_small_sphere_in_water_um2_per_um3": {"400 to 700 nm": 11, "700 to 1350 nm": 12}, "mean_interband_ε2_from_800_to_2500_nm": 19}, "structure": {"cell": {"a": 9.858}, "sites": [["Pt", "4a", 0, 0, 0], ["Ir", "4c", 0.25, 0.25, 0.25], ["Ir", "16e", 0.626, 0.626, 0.626], ["S", "16e", 0.3838, 0.3838, 0.3838], ["S", "16e", 0.8643, 0.8643, 0.8643]], "relaxed_in": "r²SCAN", "starting_structure": "a guess, made by putting other elements into a known structure and scaling its cell"}, "ground_state": {"method": "r²SCAN", "program": "dft", "energy_above_hull_meV_per_atom": 121, "magnetic_order": "none"}, "notes_on_the_results": {"notes": ["The free electrons' plasma energy is 2.94 eV (3.0 at 26° from c, 3.0 at 26° from b and 2.9 along a). With the transitions between bands, the lowest plasmon lies at 1.40 eV, where the mean ε₁ rises through zero and ε₂, with the free electrons' part, is 4.0. With such a loss a zero counts only if its width is under a fifth of its energy, and this one's width is 0.26 eV, which depends on the assumed damping.", "Up to 8 eV, the mean ε₂ of the transitions between bands has local peaks of 16 at 3.2 eV, 9.1 at 5.8 eV and 8.4 at 7.4 eV. It is already over 1 at 0.3 eV, the lowest energy that is looked at, so no onset is given. It is over 1 at the plasmon, so no clear window, in which it would stay under 1, opens there.", "Between 0.5 and 5 eV, a small sphere of it in water absorbs with its most prominent peak at 1.31 eV, where its cross-section for each volume is 31 μm² per μm³ and ε is −3.4 + 4.4i for the polarisation that absorbs most. The sphere's plasmon needs ε₁ near −3.5 and a small ε₂."]}, "run_times": {"this_property": ["r²SCAN single point with independent-particle optics (14 atoms, 7×7×7 k-mesh, 178 bands, k·p interpolation between the k-points): 2.1 min on 4 vCPUs (AMD EPYC)."]}}